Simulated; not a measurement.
{"formula": "Au6In2Sb", "space_group": "P-3m1", "property": "plasma frequency and Fermi velocity", "method": {"name": "r²SCAN", "program": "The DFT code and BoltzTraP2 26.3.1", "known_error": "In our tests on 28 metals, its plasma frequencies missed the measured ones by 13% in the median and were mostly too high, most of all in the magnets Fe and FeSn, at 1.7 and 2.6 times the measured."}, "notes": ["BoltzTraP2 interpolated the bands from 6346 irreducible k-points. The sums over the Fermi surface are at 300 K, without spin–orbit coupling. The plasma frequency is Drude's, unscreened. All electrons are taken to have one mean free path λ, which isn't calculated. Correlations that make electrons heavier are left out."], "caution": "The crystal's structure or ground state is in some doubt; see the notes after the results.", "structure": {"cell": {"a": 4.944, "c": 8.887}, "sites": [["Au", "2c", 0, 0, 0.3318], ["Au", "2d", "1/3", "2/3", 0.0012], ["Au", "2d", "1/3", "2/3", 0.3345], ["In", "2d", "1/3", "2/3", 0.6589], ["Sb", "1a", 0, 0, 0]], "relaxed_in": "r²SCAN", "starting_structure": "a calculated one from the Alexandria database"}, "values": {"plasma_frequency_eV": 6.67, "rms_fermi_velocity_1e5_m_per_s": 10.4, "resistivity_times_mean_free_path_1e-16_ohm_m2": 12.0, "lowest_plasma_frequency_eV": 5.72, "highest_plasma_frequency_eV": 7.09, "resistivity_times_mean_free_path_along_best_axis_1e-16_ohm_m2": 10.5, "resistivity_times_mean_free_path_along_worst_axis_1e-16_ohm_m2": 16.9}, "ground_state": {"method": "r²SCAN", "program": "dft", "energy_above_hull_meV_per_atom": 51, "magnetic_order": "none"}, "notes_on_the_results": {"notes": ["The plasma frequency is 7.09 eV in the ab plane and 5.72 along c, with a root mean square of 6.67. On their own k-mesh, these sums have 0.33 states per eV and atom at the Fermi level.", "The resistivity times λ is 10.5 × 10⁻¹⁶ Ω m² in the ab plane and 16.9 along c, with a harmonic mean of 12.0.", "The remaining notes are on the crystal's structure and ground state.", "The crystal's relaxation moved far from the starting structure.", "The crystal's relaxation began in space group C2/m with 9 atoms in the primitive cell, and ended within 0.03 Å of the higher symmetry of space group P-3m1."]}, "run_times": {"this_property": ["r²SCAN single point with band energies, 16 runs (9 atoms, 256 k-points): from 8 s (bands at 112 k-points) to 30 s (bands at 763 k-points) on 16 vCPUs (AMD EPYC), summing to 6.2 min.", "BoltzTraP2, band interpolation and Boltzmann transport, 4 runs (9 atoms, 7 bands): from 13 s (296 irreducible k-points) to 43 s (2,289 irreducible k-points) on 4 vCPUs (AMD EPYC), summing to 86 s.", "BoltzTraP2, band interpolation and Boltzmann transport (9 atoms, 7 bands, 6,346 irreducible k-points): 2.0 min on 32 vCPUs (AMD EPYC).", "Together these used 2.8 vCPU-hours."]}}